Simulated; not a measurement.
{"material": "amorphous Ge₂₃Sb₂₂Se₅₅", "family": "infrared chalcogenide glasses", "design": {"base": "Se", "second": "Sb", "second_percent": 22, "third": "Ge", "third_percent": 23, "fourth": null, "fourth_percent": 0}, "nominal_atomic_percent": {"Ge": 23.0, "Sb": 22.0, "Se": 55.0}, "method": "One cell of this glass, which learned potentials quenched from the melt and DFT then relaxed. One cell's values scatter about the glass's. The melts were cooled under a load, which was chosen to bring six trial glasses near their measured densities. So fast a quench leaves more disorder than a real glass has, and the composition may really crystallise or unmix. The cells were relaxed in r²SCAN+rVV10 at one k-point, without spin, first by VASP and then more tightly by our DFT code, which moved this cell's atoms by up to 0.58 Å. The density, the neighbours, the spectrum and HSE06's levels are our DFT code's, of the cells as it left them. The moduli, the formation energy and any dielectric constant are VASP's, of the cells as VASP had left them. A cell counts as relaxed if no force is over 0.15 eV/Å. A learned potential proposes how the ions follow a strain or a field, and directions in which it slides are pinned. That can leave one cell's modulus a fifth too high. The moduli are Voigt's averages, an upper bound. Neighbours are counted within 0.4 Å of the sum of their covalent radii but not across four-membered rings, and their means are over the atoms. The mean bond length averages each kind of bond's median. The formation energy is from the elements' crystals and molecules, whose runs had their own cutoff and k-meshes, with no correction. The electrons' responses are plain r²SCAN's. The spectrum is our DFT code's, of independent electrons on a 2×2×2 mesh, with the empty bands raised by HSE06's shift. Tauc's line is fitted where α is 100,000 to 400,000 per cm. The index is at 1550 nm, from that spectrum alone. The index leaves out the defects' absorption, below the Tauc gap or under 0.25 eV in r²SCAN. From that cut up to the foot of the range of Tauc's fit, or to 0.2 eV above the cut if that is higher, ε₂ is capped by a curve of Tauc's form, (1 − cut/E)², which is scaled to meet the spectrum there, so that ε₂ falls to zero with no step. That shape is a choice. The cut, and the share of ε₂ that the cap keeps, are the whole glass's. A nearly gapless cell's index can be a fifth from the others'. In plain r²SCAN this cell's gap is 0.76 eV at Γ, but 0.53 eV on the spectrum's mesh, so a gap at Γ overstates its band gap.", "check_against_measurements": {"summary": "Against measurements on chalcogenide films and glasses, this method's mean error, and its root-mean-square error in a change, were: density 3% low and 4% (32 cases, and 1 with no value); Young's modulus 14% low and 20% (32 cases); index 7% high and 11% (18 cases); dielectric constant κ 4% high and 24% (8 cases, and 2 with no value); Tauc gap 22% low and 29% (27 cases). Over amorphous materials of all sorts, they were 1% high and 2% for 50 bond lengths, and 1% high and 13% for 53 coordination numbers. Between like materials the Tauc gap did no better than predicting no change. There were too few cases to judge dielectric constant κ. No formation energy or thermal conductivity was compared. The check didn't have the cap on the spectrum, or our DFT code's relaxation, spectra and levels, so the errors with those are untested.", "properties": {"density": {"bar": "met", "least_change_taken_as_resolved": "10%"}, "Young's modulus": {"bar": "missed, with an error in a change of 20%, against a bar of 13% and 44% for predicting no change", "least_change_taken_as_resolved": "22%"}, "refractive index": {"bar": "missed, with an error in a change of 11%, against a bar of 3.5% and 22% for predicting no change", "least_change_taken_as_resolved": "13%"}, "mean bond length": {"bar": "missed, with an error in a change of 2.7% among films, against a bar of 2% and 22% for predicting no change", "least_change_taken_as_resolved": "4%"}, "mean coordination number": {"bar": "missed, with an error in a change of 13% (15% among films), against a bar of 10% and 69% for predicting no change", "least_change_taken_as_resolved": "17%"}}, "failed": {"Tauc gap, between like materials": "an error in a change of 29%, against a bar of 9% and 24% for predicting no change"}}, "atoms_in_the_cell": {"Ge": 23, "Sb": 22, "Se": 55}, "density_g_per_cm3": 4.815, "youngs_modulus_gpa": null, "mean_coordination": 2.72, "mean_bond_length_angstrom": 2.521, "formation_energy_ev_per_atom": -0.154, "static_dielectric_constant": 17.048, "refractive_index": 3.16, "tauc_gap_ev": null, "bulk_modulus_gpa": null, "shear_modulus_gpa": null, "electronic_dielectric_constant": 10.268, "hse06_gap_between_levels_at_gamma_ev": 1.045, "failures": [], "structure_from_the_learned_potential": {"cubic_cell_side_angstrom": 14.345, "positions_angstrom": {"Ge": [[2.482, 5.521, 0.757], [3.813, 4.124, 13.542], [2.168, 11.771, 3.822], [8.513, 10.486, 1.203], [13.921, 12.144, 6.148], [5.859, 2.737, 7.48], [8.908, 7.962, 4.176], [11.672, 1.809, 11.455], [3.45, 9.825, 1.389], [4.659, 2.848, 2.156], [2.889, 4.738, 11.343], [13.852, 13.079, 12.148], [11.366, 8.555, 0.052], [6.074, 13.98, 8.72], [7.195, 7.477, 0.127], [0.179, 5.176, 5.818], [1.455, 12.704, 0.154], [11.563, 1.446, 2.7], [4.54, 13.469, 1.652], [9.22, 8.306, 7.513], [4.414, 10.348, 8.949], [8.022, 11.147, 9.366], [7.181, 1.146, 10.5]], "Sb": [[8.862, 0.114, 0.469], [13.319, 5.12, 13.261], [4.763, 6.653, 10.77], [11.441, 8.732, 4.302], [13.407, 1.925, 5.693], [9.689, 7.778, 11.591], [2.31, 3.517, 9.03], [9.375, 3.955, 10.377], [5.866, 12.225, 12.124], [2.89, 7.226, 7.75], [3.155, 4.847, 3.246], [2.11, 7.871, 13.904], [8.153, 5.402, 4.436], [9.422, 4.851, 7.005], [5.891, 6.546, 5.784], [0.161, 0.199, 8.939], [6.392, 3.579, 13.068], [8.226, 2.036, 2.686], [13.938, 4.278, 9.53], [2.344, 9.329, 5.703], [10.826, 12.56, 4.891], [12.526, 6.287, 3.011]], "Se": [[0.325, 12.211, 10.089], [10.044, 2.949, 12.742], [0.536, 6.764, 4.08], [0.886, 6.225, 11.709], [1.212, 10.111, 2.285], [10.403, 0.837, 4.722], [11.371, 14.103, 1.102], [5.287, 0.942, 3.384], [13.835, 2.784, 11.851], [11.065, 2.276, 9.229], [7.981, 9.42, 5.87], [2.663, 8.925, 9.758], [10.444, 3.412, 2.09], [10.014, 9.839, 9.157], [7.889, 6.53, 8.405], [4.292, 12.565, 9.912], [13.201, 12.337, 3.884], [4.542, 7.959, 13.006], [3.309, 11.434, 13.791], [1.4, 3.139, 5.853], [11.139, 5.95, 10.466], [8.352, 12.566, 11.186], [2.344, 1.107, 9.95], [1.98, 13.771, 2.222], [12.304, 4.369, 5.68], [13.829, 1.791, 3.165], [0.463, 4.205, 0.785], [11.854, 12.603, 7.273], [3.472, 2.009, 0.26], [0.155, 10.001, 6.939], [1.234, 13.784, 6.651], [4.899, 0.635, 6.907], [4.693, 6.899, 3.424], [7.374, 8.874, 2.535], [5.712, 0.413, 12.413], [7.455, 12.426, 7.473], [5.603, 3.09, 9.82], [4.638, 4.267, 6.134], [11.753, 9.27, 12.195], [7.796, 12.596, 2.007], [13.847, 11.466, 13.903], [10.876, 10.354, 1.528], [11.267, 7.455, 6.69], [1.034, 0.25, 13.127], [4.575, 11.404, 3.179], [6.436, 9.408, 9.821], [7.734, 9.738, 13.452], [7.144, 5.839, 12.029], [13.382, 7.618, 0.853], [4.367, 10.707, 6.639], [0.333, 6.503, 7.823], [6.812, 3.938, 1.328], [11.611, 13.81, 11.76], [8.126, 2.517, 6.952], [9.81, 6.748, 14.219]]}}, "structure_relaxed_by_dft": {"cubic_cell_side_angstrom": 14.419, "positions_angstrom": {"Ge": [[2.695, 5.623, 0.563], [4.04, 4.092, 13.536], [2.183, 11.748, 3.804], [8.421, 10.262, 1.042], [14.175, 12.208, 6.288], [5.943, 2.946, 7.496], [8.922, 8.19, 4.156], [11.786, 1.695, 11.575], [3.559, 9.715, 1.307], [4.521, 2.824, 2.29], [2.976, 4.733, 11.341], [13.945, 13.094, 12.299], [11.406, 8.418, 14.358], [6.309, 14.292, 8.954], [6.407, 7.537, 14.001], [0.165, 5.041, 5.795], [1.524, 12.685, 0.171], [11.424, 1.388, 2.96], [4.496, 13.503, 1.804], [9.342, 8.572, 7.476], [4.449, 10.49, 8.924], [8.073, 11.336, 9.367], [7.027, 1.884, 11.075]], "Sb": [[8.687, 14.367, 0.783], [13.436, 5.044, 13.206], [4.666, 6.69, 10.507], [11.471, 8.91, 4.171], [13.636, 1.733, 5.624], [9.767, 7.685, 11.587], [2.447, 3.473, 9.031], [9.511, 3.843, 10.495], [5.892, 12.408, 12.072], [2.939, 7.254, 7.602], [3.067, 4.962, 3.146], [2.149, 7.971, 13.875], [8.294, 5.633, 4.421], [9.544, 5.138, 6.962], [5.923, 6.636, 5.695], [0.334, 0.194, 8.992], [6.683, 3.872, 13.223], [7.903, 1.601, 3.152], [14.108, 4.267, 9.58], [2.389, 9.418, 5.639], [11.022, 12.718, 5.147], [12.417, 6.38, 3.011]], "Se": [[0.356, 12.314, 10.206], [10.25, 2.929, 12.879], [0.347, 6.696, 4.077], [0.749, 6.052, 11.437], [1.321, 10.037, 2.249], [10.701, 0.91, 5.21], [11.127, 13.878, 1.646], [4.9, 0.909, 3.621], [13.963, 2.679, 11.857], [11.016, 2.035, 9.37], [8.041, 9.662, 5.857], [2.69, 8.947, 9.607], [10.041, 3.143, 2.361], [10.078, 10.051, 9.177], [8.07, 6.764, 8.414], [4.344, 12.709, 9.885], [13.38, 12.557, 4.077], [4.389, 8.36, 12.564], [3.446, 11.537, 13.891], [1.521, 3.104, 5.761], [11.271, 5.845, 10.456], [8.352, 12.799, 11.179], [2.467, 1.138, 10.086], [1.899, 13.761, 2.26], [12.455, 4.085, 6.043], [13.703, 1.957, 3.053], [0.663, 4.274, 0.603], [12.159, 12.647, 7.499], [3.502, 2.061, 0.255], [0.224, 9.996, 6.939], [1.542, 13.677, 6.85], [5.104, 0.801, 7.031], [4.679, 6.967, 3.379], [7.367, 8.685, 2.434], [5.634, 0.506, 12.619], [7.516, 12.67, 7.52], [5.546, 3.523, 9.79], [4.774, 4.305, 5.934], [11.874, 9.17, 12.196], [7.61, 12.31, 1.943], [14.034, 11.399, 13.98], [10.812, 10.271, 1.343], [11.383, 7.695, 6.596], [1.04, 0.192, 13.292], [4.587, 11.537, 3.367], [6.485, 9.576, 9.808], [7.658, 9.659, 13.311], [6.986, 6.119, 11.875], [13.414, 7.552, 0.859], [4.425, 10.768, 6.6], [0.401, 6.444, 7.759], [6.782, 3.542, 1.87], [11.685, 13.819, 12.085], [8.268, 2.801, 7.194], [9.864, 6.669, 14.106]]}}, "structure_as_vasp_had_left_it": {"cubic_cell_side_angstrom": 14.407, "positions_angstrom": {"Ge": [[2.622, 5.624, 0.595], [3.993, 4.132, 13.559], [2.235, 11.752, 3.813], [8.427, 10.295, 1.095], [14.201, 12.183, 6.238], [5.929, 3.003, 7.526], [8.935, 8.196, 4.175], [11.724, 1.648, 11.566], [3.562, 9.69, 1.277], [4.594, 2.841, 2.252], [2.948, 4.758, 11.352], [13.939, 13.07, 12.297], [11.388, 8.4, 14.371], [6.11, 14.232, 8.848], [6.348, 7.599, 14.006], [0.181, 5.001, 5.804], [1.537, 12.714, 0.19], [11.479, 1.419, 2.917], [4.573, 13.49, 1.802], [9.319, 8.6, 7.503], [4.444, 10.482, 8.89], [8.051, 11.373, 9.389], [7.076, 1.435, 10.696]], "Sb": [[8.713, 14.359, 0.775], [13.356, 5.038, 13.202], [4.628, 6.727, 10.481], [11.488, 8.925, 4.21], [13.62, 1.696, 5.643], [9.734, 7.628, 11.614], [2.446, 3.478, 9.046], [9.357, 3.722, 10.541], [5.832, 12.385, 12.098], [2.961, 7.211, 7.589], [3.099, 4.932, 3.168], [2.087, 7.986, 13.872], [8.305, 5.634, 4.44], [9.548, 5.153, 6.995], [5.919, 6.666, 5.692], [0.337, 0.179, 8.979], [6.598, 3.922, 13.216], [7.989, 1.666, 3.129], [14.065, 4.258, 9.565], [2.416, 9.378, 5.599], [11.05, 12.675, 5.074], [12.398, 6.362, 3.063]], "Se": [[0.398, 12.29, 10.212], [10.161, 2.811, 12.905], [0.386, 6.622, 4.055], [0.684, 6.041, 11.419], [1.346, 10.046, 2.255], [10.706, 0.888, 5.147], [11.207, 13.953, 1.519], [5.008, 0.93, 3.594], [13.886, 2.671, 11.847], [10.932, 1.989, 9.369], [8.029, 9.677, 5.863], [2.683, 8.959, 9.572], [10.124, 3.214, 2.362], [10.057, 10.111, 9.181], [8.043, 6.79, 8.433], [4.271, 12.713, 9.87], [13.419, 12.554, 4.02], [4.326, 8.389, 12.544], [3.445, 11.552, 13.848], [1.531, 3.062, 5.804], [11.156, 5.73, 10.494], [8.305, 12.859, 11.188], [2.445, 1.144, 10.115], [1.974, 13.783, 2.274], [12.442, 4.062, 6.049], [13.762, 1.959, 3.078], [0.618, 4.231, 0.58], [12.17, 12.614, 7.436], [3.506, 2.063, 0.264], [0.242, 9.963, 6.887], [1.574, 13.648, 6.84], [5.03, 0.856, 6.978], [4.673, 6.977, 3.363], [7.381, 8.678, 2.447], [5.68, 0.543, 12.534], [7.456, 12.698, 7.528], [5.596, 3.428, 9.86], [4.766, 4.328, 5.913], [11.893, 9.087, 12.195], [7.711, 12.343, 2.081], [14.052, 11.389, 13.995], [10.828, 10.272, 1.36], [11.371, 7.718, 6.644], [0.997, 0.226, 13.309], [4.636, 11.528, 3.372], [6.471, 9.614, 9.851], [7.642, 9.747, 13.348], [6.938, 6.184, 11.897], [13.39, 7.51, 0.889], [4.448, 10.749, 6.568], [0.41, 6.425, 7.75], [6.852, 3.569, 1.743], [11.671, 13.738, 12.015], [8.255, 2.808, 7.16], [9.808, 6.672, 14.143]]}}, "notes_on_the_results": {"why_null": "Values of tauc_gap_ev that aren't known to be sound are left out. Values of youngs_modulus_gpa, bulk_modulus_gpa and shear_modulus_gpa that aren't known to be sound are left out."}, "run_times": ["melt and quench on a learned NEP in LAMMPS, and an anneal on PET-MAD-S 1.6, 6 runs (100 atoms): 1,056 to 1,681 s each on 4 vCPUs (AMD EPYC).", "r²SCAN+rVV10 relaxation in our DFT code, 6 runs (100 atoms): 71 to 185 s each on 8 vCPUs (AMD EPYC).", "r²SCAN optical spectrum and HSE06 levels in our DFT code, 6 runs (100 atoms): 118 to 243 s each on 16 vCPUs (AMD EPYC, Intel Xeon)."]}